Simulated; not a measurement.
{"formula": "TaMoIr6", "space_group": "P4/mmm", "property": "electric field gradients and quadrupole couplings", "method": {"name": "r²SCAN", "program": "dft", "known_error": "These runs use's own PAW data, which differ from the ground state's."}, "notes": ["The gradients are for atoms at rest. Vzz is the tensor's principal value of largest size. A coupling is the size of eQVzz/h, for the isotope's tabulated quadrupole moment Q (Stone, IAEA, INDC(NDS)-0833, 2021). A site's number counts its element's sites in the structure's order.", "Spin–orbit coupling is left out, which can move the gradients at and beside Ta and Ir. In our tests it moved some heavy elements' by next to nothing, and Bi's in Bi₂Se₃ by over half."], "caution": "Some of these results are doubtful; see the notes after them.", "structure": {"cell": {"a": 5.492, "c": 3.879}, "sites": [["Ta", "1a", 0, 0, 0], ["Mo", "1c", 0.5, 0.5, 0], ["Ir", "2f", 0, 0.5, 0], ["Ir", "4k", 0.2539, 0.2539, 0.5]], "relaxed_in": "r²SCAN", "starting_structure": "a calculated one from the Alexandria database"}, "values": {"sites": {"Ta": {"Vzz_1e21_V_per_m2": -0.64, "asymmetry": 0.0, "isotope": "181Ta", "quadrupole_coupling_size_MHz": 48.9, "highest_NQR_line_MHz": 10.5}, "Mo": {"Vzz_1e21_V_per_m2": 0.27, "asymmetry": 0.0, "isotope": "95Mo", "quadrupole_coupling_size_MHz": 0.141, "highest_NQR_line_MHz": 0.042}, "Ir1": {"Vzz_1e21_V_per_m2": 0.92, "asymmetry": 0.09, "Vzz_axis": "at right angles to c (towards a neighbouring Ta)", "isotope": "191Ir", "quadrupole_coupling_size_MHz": 18.1, "highest_NQR_line_MHz": 9.08}, "Ir2": {"Vzz_1e21_V_per_m2": -0.09, "asymmetry": 0.96, "Vzz_axis": "at right angles to c", "isotope": "191Ir", "quadrupole_coupling_size_MHz": 1.78, "highest_NQR_line_MHz": 1.02}}}, "ground_state": {"method": "r²SCAN", "program": "dft", "energy_above_hull_meV_per_atom": 40, "magnetic_order": "none"}, "notes_on_the_results": {"notes": ["At Ir2, a coarser mesh of k-points changes the gradient by 33%.", "By Löwdin's projections in the DFT code, Ir1's d orbitals hold 7.88 electrons, and dxy + dx²−y² − (dxz + dyz)/2 − dz² is −0.05, with z along the axis of Vzz; Ir2's d orbitals hold 7.88 electrons, and dxy + dx²−y² − (dxz + dyz)/2 − dz² is −0.01, with z along the axis of Vzz. These counts move charge from anions to cations, so they compare only between sites with like neighbours, and to about 0.03 electron. A positive imbalance makes Vzz more positive, but uneven p orbitals, which aren't counted, often outweigh it.", "The gradient at Ir1 and Ir2 is less sure than the known error says.", "At Ta and Mo, a coarser mesh of k-points may change the gradient by up to a quarter, or by 0.04 × 10²¹ V/m² where it is small.", "Where the asymmetry is near 1, Vzz's sign and axis say little."]}, "run_times": {"this_property": ["r²SCAN single point with electric field gradients (8 atoms, 3,328 k-points): 2.2 min on 4 vCPUs (Intel Xeon).", "r²SCAN single point with electric field gradients on a coarser k-mesh as a check (8 atoms, 1,568 k-points): 92 s on 4 vCPUs (Intel Xeon).", "r²SCAN single point (8 atoms, 784 k-points): 57 s on 4 vCPUs (Intel Xeon).", "Together these used 19 vCPU-minutes."]}}